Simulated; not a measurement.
{"formula": "TiTeS", "space_group": "P2_1/m", "property": "relaxed structure and formation energy", "method": {"name": "r²SCAN+rVV10", "program": "dft", "known_error": "On layered crystals in our tests, it missed measured formation enthalpies by 0.08 eV per atom and volumes by 1.9% on average. Its competing phases and elements may have used any of our builds. Put on one zero, their energies agreed within 0.13 meV per atom in nine of ten, but about one magnetic run in fifty ended in another state."}, "notes": ["A learned potential took the relaxation's first steps, and DFT finished it. No distortion of lower symmetry was looked for, except any that an order of spins or orbitals brings, so the crystal may be unstable against one.", "The values with spin–orbit coupling rest on a further run, with no atom moved. All the others leave it out.", "The hull is built from a list of measured and predicted phases of these elements, in the same method. Most of those were relaxed by a learned potential and then loosely by DFT, which in a few left the potential's cell as it was.", "In our tests the cohesive energies of 22 transition metals missed by 0.4 eV per atom on average, and a compound carries its elements' errors in proportion.", "The states at the Fermi level are averaged over about 0.1 eV.", "The formation energy is relative to ω-Ti (lower in r²SCAN+rVV10 than its usual form), trigonal Te and orthorhombic S₈."], "structure": {"cell": {"a": 6.245, "b": 3.563, "c": 6.603, "beta": 96.22}, "sites": [["Ti", "2e", 0.229, 0.25, 0.0037], ["Te", "2e", 0.6098, 0.25, 0.2674], ["S", "2e", 0.8894, 0.25, 0.7933]], "relaxed_in": "r²SCAN+rVV10", "before_relaxation": {"source": "a calculated one from the Open Quantum Materials Database", "space_group": "P2_1/m", "cell": {"a": 6.231, "b": 3.508, "c": 7.07, "beta": 93.34}, "sites": [["Ti", "2e", 0.2274, 0.25, 0.0018], ["Te", "2e", 0.5932, 0.25, 0.2548], ["S", "2e", 0.8989, 0.25, 0.8037]]}}, "values": {"formation_energy_eV_per_atom": -1.174, "energy_above_hull_meV_per_atom": 31, "cohesive_energy_eV_per_atom": 4.67, "band_gap_eV": 0.0, "states_at_fermi_level_per_eV_per_atom": 0.23, "unenhanced_sommerfeld_coefficient_mJ_per_K2_per_mol_of_atoms": 0.54, "density_g_per_cm3": 4.72, "volume_Å3_per_atom": 24.34, "magnetic_order": "none", "formation_energy_with_spin_orbit_eV_per_atom": -1.173, "band_gap_with_spin_orbit_eV": 0.0, "states_at_fermi_level_with_spin_orbit_per_eV_per_atom": 0.24, "dimensions_of_bonding": 2, "is_polar": false, "nearest_neighbours_Å": {"Ti–S": 2.39, "Ti–Te": 2.79}, "neighbours": {"Ti": "3 S (2 at 2.39 and 1 at 2.41 Å) and 3 Te at 2.79 Å [TiS₃Te₃ octahedron, angles 79 to 96°]", "Te": "3 Ti at 2.79 Å", "S": "3 Ti (2 at 2.39 and 1 at 2.41 Å)"}, "shortest_distances_of_other_pairs_Å": {"Ti–Ti": 3.37}, "lowest_mixture_of_other_formulas": [{"formula": "Ti2S3", "space_group": "Cc", "share_of_atoms": 0.556, "formation_energy_eV_per_atom": -1.67, "structure_is_by_analogy": true}, {"formula": "TiTe2", "space_group": "P-3m1", "share_of_atoms": 0.333, "formation_energy_eV_per_atom": -0.83, "structure_is_from": "the Materials Project"}, {"formula": "Te", "share_of_atoms": 0.111}], "energy_above_that_mixture_meV_per_atom": 31}, "notes_on_the_results": {"notes": ["Through its 3 Te and 3 S, Ti shares edges with 6 Ti.", "The strongest bonds, judged by their lengths, form layers, and the shortest contact between those is Te–S at 3.71 Å.", "Another structure of this formula, one from the Materials Project in space group P3m1, lies 15 meV per atom below the crystal. That structure has a formation energy of −1.189 eV per atom and 23.4 Å³ per atom, and is listed with 3 atoms in its primitive cell. On its own mesh of k-points, that structure's gap is zero in r²SCAN+rVV10.", "No lower state came from starting with parallel spins.", "It has no gap, as the valence and conduction bands overlap, by at least 0.56 eV.", "With spin–orbit coupling it has no gap, as the valence and conduction bands overlap by at least 0.55 eV. Without it there is none, as they overlap by at least 0.56 eV. The two overlaps come from different k-points, so a change in them needn't all be the coupling's."]}, "run_times": {"relaxation_and_ground_state": ["The learned potential PET-MAD, first guess at the structure, which DFT may not use (6 atoms): 13 s on 4 vCPUs (AMD EPYC).", "r²SCAN+rVV10 single point, 4 runs (6 atoms): from 11 s (224 k-points, light settings) to 20 s (224 k-points, spin-polarised, light settings) on 4 vCPUs (Intel Xeon), summing to 67 s.", "r²SCAN+rVV10 relaxation, 2 runs (6 atoms): 16 s (600 k-points, 5 steps) and 20 s (252 k-points, 9 steps) on 16 vCPUs (Intel Xeon).", "r²SCAN+rVV10 single point with band energies, 2 runs (6 atoms, 294 k-points): 10 s (bands at 428 k-points) and 15 s (bands at 1,423 k-points) on 16 vCPUs (Intel Xeon).", "r²SCAN+rVV10 single point with band energies (6 atoms, 294 k-points, bands at 14 k-points): 15 s on 4 vCPUs (Intel Xeon).", "r²SCAN+rVV10 single point with density of states (6 atoms, 128 k-points, 1,024-point k-mesh for the density of states): 11 s on 16 vCPUs (Intel Xeon).", "r²SCAN+rVV10+SOC single point with density of states (6 atoms, 128 k-points, 1,024-point k-mesh for the density of states): 17 s on 16 vCPUs (AMD EPYC).", "r²SCAN+rVV10+SOC single point with band energies (6 atoms, 128 k-points, bands at 14 k-points): 6 s on 16 vCPUs (AMD EPYC).", "Together these used 32 vCPU-minutes."]}}